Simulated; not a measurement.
{"formula": "Sc4Zn2Al5", "space_group": "P2/m", "property": "plasma frequency and Fermi velocity", "method": {"name": "r²SCAN", "program": "The DFT code and BoltzTraP2 26.3.1", "known_error": "In our tests on 28 metals, its plasma frequencies missed the measured ones by 13% in the median and were mostly too high, most of all in the magnets Fe and FeSn, at 1.7 and 2.6 times the measured."}, "notes": ["BoltzTraP2 interpolated the bands from 1991 irreducible k-points. The sums over the Fermi surface are at 300 K, without spin–orbit coupling. The plasma frequency is Drude's, unscreened. All electrons are taken to have one mean free path λ, which isn't calculated. Correlations that make electrons heavier are left out."], "values": {"plasma_frequency_eV": 3.73, "rms_fermi_velocity_1e5_m_per_s": 3.91, "resistivity_times_mean_free_path_1e-16_ohm_m2": 15.4, "lowest_plasma_frequency_eV": 3.23, "highest_plasma_frequency_eV": 4.43, "resistivity_times_mean_free_path_along_best_axis_1e-16_ohm_m2": 12.2, "resistivity_times_mean_free_path_along_worst_axis_1e-16_ohm_m2": 18.0}, "structure": {"cell": {"a": 7.067, "b": 3.134, "c": 9.185, "beta": 93.9}, "sites": [["Sc", "2m", 0.2203, 0, 0.5567], ["Sc", "2m", 0.3357, 0, 0.1134], ["Zn", "2n", 0.4424, 0.5, 0.3668], ["Al", "1b", 0, 0.5, 0], ["Al", "2n", 0.0684, 0.5, 0.2951], ["Al", "2n", 0.3049, 0.5, 0.8319]], "relaxed_in": "r²SCAN", "starting_structure": "a calculated one from the Alexandria database"}, "ground_state": {"method": "r²SCAN", "program": "dft", "energy_above_hull_meV_per_atom": 91, "magnetic_order": "none"}, "notes_on_the_results": {"notes": ["The plasma frequency is 4.43 eV along b, 3.41 at 25° from [10−1] and 3.23 at 10° from [101], with a root mean square of 3.73. On their own k-mesh, these sums have 0.64 states per eV and atom at the Fermi level.", "The resistivity times λ is 12.2 × 10⁻¹⁶ Ω m² along b, 17.3 at 13° from the normal to the bc plane and 18.0 at 13° from c, with a harmonic mean of 15.4."]}, "run_times": {"this_property": ["r²SCAN single point with band energies, 7 runs (11 atoms, 216 k-points): from 8 s (bands at 105 k-points) to 26 s (bands at 1,991 k-points) on 16 vCPUs (AMD EPYC), summing to 94 s.", "BoltzTraP2, band interpolation and Boltzmann transport, 4 runs (11 atoms, 8 bands): from 3 s (105 irreducible k-points) to 24 s (1,991 irreducible k-points) on 4 vCPUs (AMD EPYC), summing to 39 s.", "Together these used 28 vCPU-minutes."]}}